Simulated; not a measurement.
{"formula": "Pa2Ru6P", "space_group": "Fm-3m", "property": "optical response and colour of a metal", "method": {"name": "r²SCAN", "program": "dft", "known_error": "In our tests on 21 metals, its reflectance near 633 nm missed the measured one by 4 percentage points in the median, but by 19 to 28 in copper, TiN and AuAl₂, and in an earlier test by 38 in VN."}, "notes": ["The spectrum is that of independent particles, without local fields or spin–orbit coupling. The free electrons' damping isn't calculated, but taken as 0.1 eV. The transitions between bands are smeared by 0.1 eV, and their lifetimes, which would smooth peaks and dips, are left out.", "A reflectance is a flat surface's at normal incidence, and the colour is that of its mirror reflection in daylight. They and ε are means over polarisations. The film is free-standing and has that mean ε, and the sunlight is AM1.5G. The sphere is far smaller than the wavelength, and a value for a range is a mean over photon energy. The dip is the lowest clear local minimum from 390 to 750 nm, and its place is only rough.", "Correlation, which makes the electrons of a narrow f band heavier, is left out, so the real plasma energies are probably lower. r²SCAN misplaces the f levels of Pa, so the transitions from or to them are unreliable.", "The lowest plasmon is taken as the first energy at which ε₁ rises through zero with an ε₂ under 2, or under 5 if that zero is sharp. The strongest peak of energy loss can lie far higher. Over 8 eV ε₁ often grazes zero, so the plasmon can be many eV wide, and another zero could have counted. Its energy hasn't been tested against measurement.", "The remaining notes are on the crystal's structure and ground state.", "Few compounds of Pa have been made, so a missing competing phase is likelier than usual.", "DFT can miss strong correlation in the 5f bands of protactinium, so the real states at the Fermi level may be quite different."], "values": {"unscreened_plasma_energy_of_free_electrons_eV": 4.92, "lowest_plasmon_eV": 12.63, "interband_onset_eV": null, "reflectance_percent": {"450 nm": 53, "550 nm": 49, "633 nm": 52, "650 nm": 53}, "permittivity_at_633_nm": {"ε1": 6.3, "ε2": 23}, "dip_in_reflectance": {"wavelength_nm": 490, "reflectance_percent": 48}, "interband_ε2": {"0.5 eV": 73, "0.75 eV": 42, "1 eV": 34, "1.25 eV": 26, "1.5 eV": 23, "2 eV": 22, "3 eV": 26, "5 eV": 17}, "colour_CIELAB": {"L*": 76, "a*": 3, "b*": -2, "C*": 4}, "sunlight_absorbed_by_an_opaque_piece_percent": 43, "daylight_through_a_10_nm_film_percent": 21, "absorption_of_a_small_sphere_in_water_um2_per_um3": {"400 to 700 nm": 8.7, "700 to 1350 nm": 4.9}, "mean_interband_ε2_from_800_to_2500_nm": 37}, "structure": {"cell": {"a": 8.35}, "sites": [["Pa", "8c", 0.25, 0.25, 0.25], ["Ru", "24e", 0.2647, 0, 0], ["P", "4a", 0, 0, 0]], "relaxed_in": "r²SCAN", "starting_structure": "a calculated one from the Alexandria database"}, "ground_state": {"method": "r²SCAN", "program": "dft", "energy_above_hull_meV_per_atom": 0, "magnetic_order": "none"}, "notes_on_the_results": {"notes": ["The mean ε₁ first rises through zero at 1.28 eV, but with an ε₂ of 26 that is too damped to count as a plasmon. The lowest zero that is sharp, or has little loss, is the plasmon at 12.63 eV.", "Up to 8 eV, the mean ε₂ of the transitions between bands has local peaks of 74 at 0.5 eV and 28 at 3.3 eV. It is already over 1 at 0.3 eV, the lowest energy that is looked at, so no onset is given. A clear window, in which it stays under 1 just above the plasmon, is looked for only where the plasmon lies under 5 eV.", "The absorption of a small sphere of it in water has no strong, clear peak between 0.5 and 5 eV, but rises to 32 μm² per μm³ by 5 eV. The sphere's plasmon needs ε₁ near −3.5 and a small ε₂."]}, "run_times": {"this_property": ["r²SCAN single point with independent-particle optics (9 atoms, 432 k-points, 163 bands, k·p interpolation between the k-points): 78 s on 4 vCPUs (Intel Xeon)."]}}